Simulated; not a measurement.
{"formula": "Y5Co19", "space_group": "R-3m", "property": "Bader charges", "method": {"name": "r²SCAN, with Bader's analysis of the density", "program": "our DFT code", "known_error": "In our tests on over 100 crystals, our DFT code's and VASP's mean charges of an element differed by 0.01 e in the median, and by about 0.3 e at most, in perchlorates, where our DFT code's match a calculation with all the electrons."}, "notes": ["Sites are numbered by element in the order of the structure's list, and are given only where an element's atoms differ by 0.05 e or more.", "A Bader charge is not an oxidation state: in a salt it's usually smaller, and in an alloy it also counts how the atoms share the space.", "Our own script averages the atoms' charges, and gives any maximum of the density on a bond between two like atoms of a non-metal or metalloid to those atoms.", "Electrons between the atoms, as in an electride, count as an atom's unless the density has a maximum there.", "The remaining notes are on the crystal's structure and ground state.", "r²SCAN puts the magnetic metals Cr, Fe and Co too low in energy beside many of their compounds, so one that has been made can seem unstable, most of all where that element is among its competing phases.", "r²SCAN can give a metal moments that are too large, or that the real one lacks, and can choose the wrong order."], "values": {"mean_charges_e": {"Y": 1.6, "Co": -0.42}, "charges_of_unlike_sites_e": {"Y1": 1.68, "Y2": 1.67, "Y3": 1.49, "Co1": -0.71, "Co2": -0.35, "Co3": -0.36, "Co4": -0.35, "Co5": -0.53, "Co6": -0.34}, "mean_basin_volumes_Å3": {"Y": 14.4, "Co": 14.2}}, "structure": {"cell": {"a": 5, "c": 47.333}, "sites": [["Y", "3a", 0, 0, 0], ["Y", "6c", 0, 0, 0.0799], ["Y", "6c", 0, 0, 0.1537], ["Co", "3b", 0, 0, 0.5], ["Co", "6c", 0, 0, 0.25], ["Co", "6c", 0, 0, 0.3328], ["Co", "6c", 0, 0, 0.4137], ["Co", "18h", 0.1619, 0.8381, 0.4559], ["Co", "18h", 0.1663, 0.8337, 0.2927]], "relaxed_in": "r²SCAN", "starting_structure": "a guess, made by putting other elements into another crystal's structure, and relaxing or resizing it with learned potentials"}, "ground_state": {"method": "r²SCAN", "program": "our DFT code", "energy_above_hull_meV_per_atom": 33, "magnetic_order": "ferromagnetic"}, "run_times": {"this_property": ["Our DFT code, r²SCAN single point with Bader charges (24 atoms, 338 k-points, spin-polarised): 3.2 min on 16 vCPUs (Intel Xeon)."]}}